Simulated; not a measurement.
{"formula": "La7Os4C9", "space_group": "C2/m", "property": "Bader charges", "method": {"name": "r²SCAN, with Bader's analysis of the density", "program": "our DFT code", "known_error": "In our tests on over 100 crystals, our DFT code's and VASP's mean charges of an element differed by 0.01 e in the median, and by about 0.3 e at most, in perchlorates, where our DFT code's match a calculation with all the electrons."}, "notes": ["Sites are numbered by element in the order of the structure's list, and are given only where an element's atoms differ by 0.05 e or more.", "A Bader charge is not an oxidation state: in a salt it's usually smaller, and in an alloy it also counts how the atoms share the space.", "Our own script averages the atoms' charges, and gives any maximum of the density on a bond between two like atoms of a non-metal or metalloid to those atoms.", "Electrons between the atoms, as in an electride, count as an atom's unless the density has a maximum there.", "The values leave out spin–orbit coupling."], "structure": {"cell": {"a": 12.02, "b": 5.44, "c": 11.977, "beta": 110.8}, "sites": [["La", "2a", 0, 0, 0], ["La", "4i", 0.1397, 0, 0.6174], ["La", "4i", 0.1447, 0, 0.3208], ["La", "4i", 0.3725, 0, 0.1561], ["Os", "4i", 0.3589, 0, 0.8588], ["Os", "4i", 0.4348, 0, 0.5721], ["C", "2b", 0, 0.5, 0], ["C", "4i", 0.0809, 0, 0.8208], ["C", "4i", 0.1982, 0, 0.8554], ["C", "4i", 0.3865, 0, 0.7101], ["C", "4i", 0.3931, 0, 0.3888]], "relaxed_in": "r²SCAN", "starting_structure": "a calculated one from the Materials Project"}, "values": {"mean_charges_e": {"La": 1.58, "Os": -0.18, "C": -1.15}, "charges_of_unlike_sites_e": {"La1": 1.64, "La2": 1.45, "La3": 1.56, "La4": 1.71, "Os1": -0.16, "Os2": -0.21, "C1": -1.3, "C2": -0.88, "C3": -1.02, "C4": -1.28, "C5": -1.34}, "mean_basin_volumes_Å3": {"La": 21.8, "Os": 23.8, "C": 13.1}}, "ground_state": {"method": "r²SCAN", "program": "our DFT code", "energy_above_hull_meV_per_atom": 0, "magnetic_order": "none"}, "run_times": {"this_property": ["Our DFT code, r²SCAN single point with Bader charges (20 atoms, 240 k-points): 16 s on 16 vCPUs (AMD EPYC)."]}}